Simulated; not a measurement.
{"title": "Selective deposition: a molecule's loss from a full layer of ethanedithiol [1,2-ethanedithiol] on bare TiN(100), by heat", "notation": "A star marks what is bound to the surface. Where an atom or a bond is called the face's, it may be the layer's.", "scope": "Only a few sorts of loss were searched, and “the by-product” is whatever leaves the layer. The molecule's going back as it came isn't among them. What a scission leaves on the metal wasn't followed further.", "series": [{"series": "Selective deposition: a molecule's loss from a layer of ethanedithiol [1,2-ethanedithiol] on each surface, by heat", "what_changes": "the surface"}, {"series": "Selective deposition: a molecule's loss from a layer of each inhibitor on bare TiN(100), by heat", "what_changes": "the inhibitor"}], "method": {"slab": "The slab was cut from the bulk crystal, with 4 atomic layers. The lowest 2 are held at the bulk's places. Its pattern was then repeated in a wider cell. It carries a layer of C₂H₅S₂ from ethanedithiol, held by S–Ti bonds (ethanedithiol → C₂H₅S₂* + ½ H₂), with 6 in the cell, or 3.4 per nm². Learned potentials proposed that packing, and it's full by our own criterion. For each sort of loss up to three molecules were tried, from the half that the potential finds better held (or the nearest pairs, for a disulfide), and the easiest is given. A weaker one may go sooner, and the last ones later. For this record DFT relaxed all but the 80 held atoms of the slab's 214 (Ti₈₀C₁₂H₃₀N₈₀S₁₂), in a periodic cell of 13.36 by 13.36 Å at 90° (1.78 nm²) that is 27.5 Å high.", "dft": "Plane-wave PAW DFT, with a cutoff of 510 eV (around which the plane waves fade out), a 2×2 mesh of k-points shifted from Γ by 0.5 and 0.5 of a step, Gaussian smearing of 0.2 eV and a dipole correction. Each gas is one molecule in a box, at the same cutoff. Structures were converged on r²SCAN+rVV10's own forces, to 0.03 eV/Å unless a doubt says otherwise, by our optimiser, in which a learned potential only chooses the next point. Each energy is then a single point with a search for lower electronic states, magnetic ones included. The values in optB88-vdW, rev-vdW-DF2 and RPBE are such single points on r²SCAN+rVV10's structures, and not those methods' own minima or saddles. RPBE has no dispersion term, so can put a state that dispersion binds, as it does a large adsorbed molecule, far too high.", "search_for_reactions": "The sorts of reaction were chosen by rule, from the molecule's groups and the face's sites. Each was searched with the potential PET-MAD (PET-MAD-S 1.6, learned from r²SCAN without spin), with D3(BJ) added, from many conformers at a few sites of each kind, by climbing from half-made bonds and by driving them. DFT followed the likeliest paths of the likeliest sorts, going by their tops and by how firmly their products are held. A product is its own path's, and a lower one may lie at another site. A saddle has a negative curvature in DFT, and was followed down on both sides. No barrier was searched for between the layer and a path's own start. A lower path, or another reaction altogether, may exist.", "warnings": "The optimiser's points go through the program's interface for dynamics, which can warn of a trajectory's energy whenever the search jumps to an unrelated structure. A real change of electronic state at a given structure shows against its single point, and is then listed as a doubt.", "states": "All of these are r²SCAN+rVV10's, unless a key names another method. An atom's number is its place in the cell, and a bonded neighbour is any atom within about 1.3 times the sum of the covalent radii, which at a saddle can be a mere contact. Energies count from the surface before the step, with any arriving gas far away. An imaginary wavenumber is from DFT's curvature along a direction that the optimiser's model gave, so its size is a lower limit. Atoms' moments are Hirshfeld's. The dipole is the whole cell's, and is positive where its positive end is on top. Lists of vibrations hold the other atoms still, and so can give a smaller imaginary one. Positions are those of the molecule and the atoms that hold it, with the vacuum along +z."}, "known_errors": ["This method's transition states missed our check against measurements: r²SCAN+rVV10 put 18 of 19, mostly of small molecules on silicon and metals, lower against the gas than experiments do, and was off by 0.38 eV on average (76% of their mean size, or 3.7 decades in a rate at 250 °C), and rev-vdW-DF2 by 0.30 eV (59%). A second check judged r²SCAN+rVV10's mean errors by pass marks that we fixed beforehand. Its measurements are mostly of small molecules, and its desorptions mostly of weakly bound ones, near 200 K. The 55 free-energy barriers to desorption from metals were 22% off, mostly too high, which passes, but is no better than guessing one value for all (rev-vdW-DF2 was 30% off, mostly too low, and misses). Without Au and Ag r²SCAN+rVV10's error is 32%, which would miss. The 31 on bare oxides and graphite were 18% off, which passes (rev-vdW-DF2 was 29% off, and misses). The 20 prefactors of desorption were 1.5 decades off, mostly too high, which only just passes, but is no better than guessing one value for all. The 16 free-energy barriers to a first reaction on metals were 26% off, mostly too low, which misses (rev-vdW-DF2 was 26% off, mostly too low, and misses). The 14 free-energy barriers to a layer's decomposition on metals were 51% off, mostly too high, which misses, and is no better than guessing one value for all (rev-vdW-DF2 was 50% off, and misses). The worst was four times too high, in a perfect layer that left its fragments no free site, and 3 more layers gave no value. The 10 chances that a precursor reacts at a collision were 4.2 decades off, too high in 8, which misses, and is no better than guessing one value for all (rev-vdW-DF2 was 4.0 decades off, too high in 8, and misses). About half of those references are our estimates from the dose that saturates a face, whereas the calculation is for its best site. The 12 chances that H₂ or CH₄ reacts at a collision with a metal were 1.6 decades off, too high in 12, which passes (rev-vdW-DF2 was 1.0 decades off, too high in 10, and passes). The 43 full layers' densities were 27% off, which misses. On metals the outcome was right for 42 of 43 molecules that react on heating, and 18 of 27 that leave whole, which misses. Another 5 of its slowest cases hadn't ended. No rate was checked for a precursor of Mo, Ru or Hf, on a native oxide, or for any precursor on a layer.", "Outside the rates, energies are electronic ones, extrapolated to no smearing, with no zero-point, thermal or entropy terms and no spin–orbit coupling. They hold for this slab and coverage, and the slab's size wasn't varied for this case.", "The layer is one small, perfect patch, and its neighbours' rearranging adds noise to every energy. A molecule beside a gap, a step or an earlier loss may go much sooner. One that has made further bonds to the face or to its neighbours, which this layer leaves out, may go much later.", "These are calculated steps on ideal slabs, and no forecast of whether or where a film grows, even where the methods agree. A rule that we built on such steps called 22 of 50 published cases of selective deposition rightly (44%), where always saying “no selectivity” gets 25."], "doubts": ["Some of these results are doubtful; see the notes after them."], "reactions": [{"sort": "S–C scission, with which other bonds in the layer change too", "equation": "C₂H₅S₂* → C₂H₄ + HS* + S*", "reacting_bonds": {"where_the_path's_search_began": "with the C brought to a Ti atom bonded to five N and one S, for the first molecule that was tried", "bonds_to_break": ["S161–C162"], "pairs_that_the_search_drew_together": ["C162–Ti139"], "bonds_free_to_break_or_stay": ["S164–Ti139"]}, "outcome": "One saddle was found on the path.", "doubts": ["Some of these results are doubtful; see the notes after them."], "values": [{"quantity": "energy of the highest saddle, from the surface before it", "eV": {"r²SCAN+rVV10": 1.6, "optB88-vdW": 1.42, "rev-vdW-DF2": 1.52, "RPBE": 1.54}, "agreement": "The slab's 3 methods with dispersion agree on the sign, and span 0.18 eV, or 11% of r²SCAN+rVV10's value. RPBE, without dispersion, has the same sign as r²SCAN+rVV10."}, {"quantity": "reaction energy with all the products on the surface, from the surface before it", "eV": {"r²SCAN+rVV10": 0.33, "optB88-vdW": 0.28, "rev-vdW-DF2": 0.44, "RPBE": 0.04}, "agreement": "The slab's 3 methods with dispersion agree on the sign, and span 0.16 eV, or 48% of r²SCAN+rVV10's value. RPBE, without dispersion, has the same sign as r²SCAN+rVV10."}], "states": [{"state": "the path's start", "is": "a minimum", "energy_eV": 0.0, "lengths_Å": {"S161–C162": 1.83, "C162–Ti139": 4.56, "S164–Ti139": 2.7}}, {"state": "the saddle", "is": "a saddle", "energy_eV": 1.6, "lengths_Å": {"S161–C162": 2.37, "C162–Ti139": 4.67, "S164–Ti139": 2.47}, "imaginary_wavenumber_per_cm": 471, "bonded_neighbours_Å": {"Ti139": "N142 2.10, N141 2.12, N144 2.13, N145 2.13, N119 2.17, S164 2.47", "S161": "Ti136 2.27", "C162": "H166 1.08, H165 1.08, C163 1.40", "S164": "H169 1.35, Ti139 2.47"}, "bader_charges_e": {"Ti139": 1.91, "S161": -0.78, "C162": -0.01, "S164": -0.34}, "moments_muB": {"cell": 0.32, "Ti139": -0.02, "S161": 0.06, "C162": 0.1, "S164": 0.09}, "work_function_eV": 3.38, "dipole_e_Å": -0.88, "other_bonds_since_the_reactants": "C163–S164 parted"}, {"state": "the path's end", "is": "a minimum", "energy_eV": 0.33, "lengths_Å": {"S161–C162": 4.64, "C162–Ti139": 7.05, "S164–Ti139": 2.44}, "bonded_neighbours_Å": {"Ti139": "N141 2.10, N142 2.11, N145 2.13, N144 2.13, N119 2.20, S164 2.44", "S161": "Ti136 2.20", "C162": "H166 1.08, H165 1.09, C163 1.33", "S164": "H169 1.35, Ti139 2.44"}, "bader_charges_e": {"Ti139": 1.94, "S161": -0.88, "C162": -0.07, "S164": -0.5}, "work_function_eV": 3.73, "dipole_e_Å": -1.23, "other_bonds_since_the_reactants": "C163–S164 parted"}], "vibrations_at_its_top": {"method": "r²SCAN+rVV10, harmonic, with imaginary wavenumbers written as negative", "moving_atoms": "C2H5S2Ti", "zero_point_energy_less_the_reactants_eV": -0.11, "wavenumbers_per_cm": [3224, 3192, 3127, 3111, 2567, 1500, 1444, 1226, 1193, 968, 911, 891, 860, 698, 615, 553, 403, 352, 258, 245, 215, 184, 165, 154, 133, 108, 100, 85, 58, -454]}, "positions_Å": {"the saddle": "N119 8.01 4.00 10.26; Ti136 6.66 6.72 12.62; Ti139 7.99 4.04 12.42; N141 5.96 4.68 12.34; N142 8.67 6.03 12.34; N144 7.35 2.01 12.34; N145 10.00 3.38 12.28; S161 6.49 7.08 14.85; C162 5.21 5.39 15.92; C163 5.80 4.13 15.90; S164 7.88 4.07 14.89; H165 4.34 5.57 15.30; H166 5.24 5.97 16.83; H169 7.92 2.74 15.15", "the path's end": "N119 8.01 4.00 10.26; Ti136 6.65 6.76 12.72; Ti139 7.98 4.05 12.46; N141 5.98 4.70 12.32; N142 8.66 6.04 12.34; N144 7.35 2.01 12.34; N145 9.99 3.38 12.29; S161 6.43 7.23 14.85; C162 3.57 5.16 17.85; C163 4.56 4.86 17.03; S164 7.71 4.06 14.89; H165 2.56 5.33 17.47; H166 3.71 5.25 18.92; H169 8.23 2.84 15.10"}, "notes_on_the_results": {"doubts": ["By the path's end, C163–S164 parted too. The energies include that."]}}, {"sort": "loss of an alkene", "equation": "C₂H₅S₂* → C₂H₄S + S* + H*", "reacting_bonds": {"where_the_path's_search_began": "with a hydrogen going to an N atom bonded to five Ti, for the first molecule that was tried", "bonds_to_form": ["H168–N141"], "bonds_to_break": ["S161–C162", "C163–H168"], "bonds_free_to_break_or_stay": ["S164–Ti139"]}, "outcome": "One saddle was found on the path.", "values": [{"quantity": "energy of the highest saddle, from the surface before it", "eV": {"r²SCAN+rVV10": 2.22, "optB88-vdW": 2.16, "rev-vdW-DF2": 2.13, "RPBE": 2.26}, "agreement": "The slab's 3 methods with dispersion agree on the sign, and span 0.09 eV, or 4% of r²SCAN+rVV10's value. RPBE, without dispersion, has the same sign as r²SCAN+rVV10."}, {"quantity": "reaction energy with all the products on the surface, from the surface before it", "eV": {"r²SCAN+rVV10": 1.44, "optB88-vdW": 1.43, "rev-vdW-DF2": 1.47, "RPBE": 1.63}, "agreement": "The slab's 3 methods with dispersion agree on the sign, and span 0.04 eV, or 3% of r²SCAN+rVV10's value. RPBE, without dispersion, has the same sign as r²SCAN+rVV10."}, {"quantity": "reaction energy with the by-product in the gas, from the surface before it", "eV": {"r²SCAN+rVV10": 2.62, "optB88-vdW": 2.56, "rev-vdW-DF2": 2.52, "RPBE": 1.24}, "agreement": "The slab's 3 methods with dispersion agree on the sign, and span 0.10 eV, or 4% of r²SCAN+rVV10's value. RPBE, without dispersion, has the same sign as r²SCAN+rVV10."}, {"quantity": "desorption energy of the by-product, which includes the surface's relaxation afterwards, with no barrier searched for", "eV": {"r²SCAN+rVV10": 1.18, "optB88-vdW": 1.13, "rev-vdW-DF2": 1.05, "RPBE": -0.39}, "agreement": "The slab's 3 methods with dispersion agree on the sign, and span 0.13 eV, or 11% of r²SCAN+rVV10's value. RPBE, without dispersion, has the opposite sign to r²SCAN+rVV10."}], "states": [{"state": "the saddle", "is": "a saddle", "energy_eV": 2.22, "lengths_Å": {"H168–N141": 1.13, "S161–C162": 2.26, "C163–H168": 1.65, "S164–Ti139": 2.73}, "angles_deg": {"C163–H168–N141": 167}, "imaginary_wavenumber_per_cm": 592, "bonded_neighbours_Å": {"Ti139": "N145 2.02, N119 2.07, N142 2.11, N144 2.13, N141 2.21, S164 2.73", "N141": "H168 1.13, Ti136 2.16, Ti135 2.19, Ti139 2.21, Ti138 2.22, Ti99 2.28", "S161": "C162 2.26, Ti136 2.29", "C162": "H166 1.08, H165 1.09, C163 1.40, S161 2.26", "C163": "H167 1.09, C162 1.40, S164 1.77", "S164": "H169 1.37, C163 1.77, Ti139 2.73", "H168": "N141 1.13"}, "bader_charges_e": {"Ti139": 1.89, "N141": -1.71, "S161": -0.8, "C162": 0.01, "C163": -0.29, "S164": -0.12, "H168": 0.38}, "work_function_eV": 3.29, "dipole_e_Å": -0.8}, {"state": "the path's end", "is": "a minimum", "energy_eV": 1.44, "lengths_Å": {"H168–N141": 1.03, "S161–C162": 3.35, "C163–H168": 2.23, "S164–Ti139": 2.83}, "bonded_neighbours_Å": {"Ti139": "N145 2.03, N119 2.06, N142 2.12, N144 2.13, N141 2.20, S164 2.83", "N141": "H168 1.03, Ti139 2.20, Ti135 2.20, Ti99 2.22, Ti138 2.24, Ti136 2.26", "S161": "Ti136 2.21", "C162": "H166 1.08, H165 1.08, C163 1.33", "C163": "H167 1.09, C162 1.33, S164 1.77", "S164": "H169 1.36, C163 1.77, Ti139 2.83", "H168": "N141 1.03"}, "bader_charges_e": {"Ti139": 1.89, "N141": -1.7, "S161": -0.94, "C162": -0.04, "C163": -0.26, "S164": -0.05, "H168": 0.39}, "work_function_eV": 3.4, "dipole_e_Å": -0.9}, {"state": "the surface after the step", "is": "a minimum", "lengths_Å": {"H168–N141": 1.04}, "bonded_neighbours_Å": {"Ti139": "N119 1.97, N145 2.01, N142 2.11, N144 2.12, N141 2.21", "N141": "H168 1.04, Ti138 2.20, Ti139 2.21, Ti135 2.21, Ti136 2.28, Ti99 2.30", "S161": "Ti136 2.19", "H168": "N141 1.04"}, "bader_charges_e": {"Ti139": 1.87, "N141": -1.7, "S161": -0.97, "H168": 0.38}, "work_function_eV": 3.47, "dipole_e_Å": -0.96}]}], "rates": {"about": "Rates are by transition-state theory, from each named method's energies on r²SCAN+rVV10's structures, with a value for each temperature. The spread is the range of the methods' logarithms. rev-vdW-DF2 and optB88-vdW are close kin, so their agreement shows little. Gases are ideal, with their translation, rigid rotation, symmetry number and spin. Calculated vibrations are r²SCAN+rVV10's harmonic ones, of the whole molecule and of the surface's light atoms that it engages. A small imaginary one counts as real, and any under 50 cm⁻¹ is raised to that. Estimated vibrations come from a rule of ours, which turns a gas's rigid motions into soft vibrations and is fitted to calculated ones, so their prefactors are only typical ones. On 919 calculated states, most of them outside that fit, it misses the free energy's thermal part by 12% on average (about 13-fold in a rate at 280 °C), and by far more with bulky ligands, so it's shifted to match a like calculated state where there is one. Every site is taken to cover 0.2 nm², to match the calculated one, to ignore its neighbours and to trap each molecule that strikes it while it's empty. Desorption follows from that by detailed balance. “At once” marks a constant over kT/h, about 10¹³ s⁻¹, where this theory fails and no spread is given. A reaction's rate is how fast an unreacted site is converted for good, if that were its only reaction. A product can fall back until its by-product leaves, or until a further step uses it up, which is assumed to take a second. Only the time that a site spends unreacted is counted, so a rate can exceed that step's. A layer's group that leaves as a molecule counts as lost only once it's in the gas. Tunnelling, other conformers and a weakly bound molecule's free gliding are left out, so the spread isn't the whole error. These are single steps on an ideal face, and not rates of growth.", "celsius": [150, 250, 350, 450], "reactions": [{"equation": "C₂H₅S₂* → C₂H₄ + HS* + S*", "note": "By r²SCAN+rVV10 at 250 °C its product mostly falls back, so its rate rests on the assumed further step, and would be higher if that is quicker, as when its parts move apart on the metal or one of them desorbs.", "vibrations": "calculated and estimated", "over_its_transition_state": {"log10_prefactor_per_second_at_250_C": 14.6, "arrhenius_activation_energy_eV_at_250_C": {"r²SCAN+rVV10": 1.56, "rev-vdW-DF2": 1.49, "optB88-vdW": 1.39}, "log10_rate_constant_per_second": {"r²SCAN+rVV10": [-4.0, -0.4, 2.0, 3.7], "rev-vdW-DF2": [-3.1, 0.3, 2.6, 4.3], "optB88-vdW": [-1.9, 1.2, 3.4, 4.9], "spread": [2.1, 1.6, 1.4, 1.2]}}}, {"equation": "C₂H₅S₂* → C₂H₄S + S* + H*", "vibrations": "estimated", "over_its_transition_state": {"log10_prefactor_per_second_at_250_C": 14.6, "log10_rate_constant_per_second": {"r²SCAN+rVV10": [-11.5, -6.5, -3.1, -0.6], "rev-vdW-DF2": [-10.3, -5.6, -2.3, 0.0], "optB88-vdW": [-10.7, -5.9, -2.6, -0.2], "spread": [1.2, 0.9, 0.8, 0.6]}}}]}, "notes_on_the_results": {"doubts": ["In C₂H₅S₂* → C₂H₄ + HS* + S* nothing was followed to the gas. Its products lie where the path ended, which may be far above their lowest places. So the molecule may decompose nearly as fast as it crosses that top.", "Its molecules also rest on the face by a fully bonded N, O or S. Scissions at that atom weren't searched, so the layer may go far sooner than this."]}, "run_times": ["r²SCAN+rVV10 relaxation, with the learned potential PET-MAD choosing the steps, 2 runs (207 to 214 atoms): 290 to 416 s each on 16 vCPUs (AMD EPYC, Intel Xeon).", "r²SCAN+rVV10 single point, with a search for lower electronic states, 8 runs (207 to 214 atoms): 1,125 to 1,938 s each on 16 vCPUs (AMD EPYC, Intel Xeon).", "search for the step's paths with the learned potential PET-MAD and D3(BJ), 2 runs (214 atoms): 3,322 to 4,037 s each on 32 vCPUs (Intel Xeon).", "r²SCAN+rVV10 search for saddles and their ends in the DFT code, with the learned potential PET-MAD choosing the steps, 2 runs (214 atoms): 3,596 to 6,073 s each on 16 vCPUs (Intel Xeon).", "rev-vdW-DF2 single point, with a search for lower electronic states (214 atoms): 366 s on 16 vCPUs (AMD EPYC).", "optB88-vdW single point, with a search for lower electronic states (214 atoms): 373 s on 16 vCPUs (AMD EPYC).", "RPBE single point, with a search for lower electronic states (214 atoms): 506 s on 16 vCPUs (AMD EPYC).", "rev-vdW-DF2 single points on 2 structures in the DFT code, with a search for lower electronic states (214 atoms): 1,287 s on 32 vCPUs (Intel Xeon).", "optB88-vdW single points on 2 structures in the DFT code, with a search for lower electronic states (214 atoms): 1,020 s on 32 vCPUs (Intel Xeon).", "RPBE single points on 2 structures in the DFT code, with a search for lower electronic states (214 atoms): 483 s on 32 vCPUs (AMD EPYC).", "r²SCAN+rVV10 relaxation of a molecule in the DFT code, with the learned potential PET-MAD choosing the steps (7 atoms): 33 s on 8 vCPUs (Intel Xeon).", "r²SCAN+rVV10 single point of a molecule in the DFT code, with a search for lower electronic states (7 atoms): 108 s on 8 vCPUs (Intel Xeon).", "rev-vdW-DF2 single point of a molecule in the DFT code, with a search for lower electronic states (7 atoms): 27 s on 8 vCPUs (AMD EPYC).", "optB88-vdW single point of a molecule in the DFT code, with a search for lower electronic states (7 atoms): 27 s on 8 vCPUs (AMD EPYC).", "RPBE single point of a molecule in the DFT code, with a search for lower electronic states (7 atoms): 19 s on 8 vCPUs (AMD EPYC).", "rev-vdW-DF2 single points on 3 structures in the DFT code, with a search for lower electronic states (214 atoms): 1,285 s on 16 vCPUs (Intel Xeon).", "optB88-vdW single points on 3 structures in the DFT code, with a search for lower electronic states (214 atoms): 1,418 s on 16 vCPUs (AMD EPYC).", "RPBE single points on 3 structures in the DFT code, with a search for lower electronic states (214 atoms): 1,261 s on 16 vCPUs (AMD EPYC).", "r²SCAN+rVV10 force constants by finite differences in the DFT code, 2 runs (214 atoms): 3,381 to 6,482 s each on 16 vCPUs (AMD EPYC, Intel Xeon)."]}